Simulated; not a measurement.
{"formula": "SrMoO4", "space_group": "I4_1/a", "property": "point defect", "of": {"defect": "interstitial H"}, "method": {"name": "r²SCAN supercell at one k-point, searched from several starting structures in PBEsol, corrected for its size, and set against HSE06's band edges", "program": "VASP 6.6.1, with our DFT code for the band edges and the permittivity, and pydefect 0.10.1 for the correction", "known_error": "This sort of defect wasn't checked systematically, but donors' levels deeper than 0.1 eV were 0.4 eV from measured ones on average, and anion vacancies' 0.6 eV; formation energies were 0.5 eV off for Schottky and Frenkel pairs, nearly all in halides, and a like calculation of neutral oxygen vacancies was 0.8 eV off."}, "notes": ["Charges from +1 to −1 were calculated, in a supercell of 60 atoms whose images lie 10.4 Å apart. There, at one mean-value k-point, away from Γ, VASP relaxed ten defect structures with PBEsol, and then, with r²SCAN, the best at each charge that the defect held. A relaxation stops, often at its first step in the second functional, once it is predicted to gain under 4 meV more in the first or 8 meV in the second, and that gain is counted. One that runs out of steps may have up to 50 meV left. The size correction (after Kumagai and Oba) uses a static permittivity of 7.9 to 9.9 by axis.", "The remaining notes are on the crystal's structure and ground state.", "In a wide-gap oxide of Ti, V, Nb, Ta, Mo or W, the gap in r²SCAN is typically 0 to 15% below the measured edge of absorption, by our tests."], "caution": "Some of these results are doubtful; see the notes after them.", "structure": {"origin_choice": 2, "cell": {"a": 5.411, "c": 11.984}, "sites": [["Sr", "4a", 0, 0.25, 0.125], ["Mo", "4b", 0, 0.25, 0.625], ["O", "16f", 0.1379, 0.0137, 0.7065]], "relaxed_in": "r²SCAN", "starting_structure": "a measured one from the Crystallography Open Database"}, "values": {"host_band_gap_eV": 5.25, "stable_charges": [1, 0, -1], "transition_levels": [{"charges": "+1/0", "above_valence_band_eV": 3.9, "below_conduction_band_eV": 1.34}, {"charges": "0/-1", "above_valence_band_eV": 4.61, "below_conduction_band_eV": 0.64}], "formation_energy_with_fermi_level_at_valence_band_top_eV": {"+1": -1.92, "0": 1.99, "-1": 6.59}, "formation_energy_with_fermi_level_in_mid_gap_eV": 0.71, "growth_for_these_energies": {"favours_the_defect": "most", "chemical_potentials_from_elements_at_0_K_eV": {"H": -0.71}, "in_equilibrium_with": ["H₂ gas at 1000 K and 1 bar"]}, "unpaired_electrons": {"+1": 0, "0": 1, "-1": 0}, "capture_of_a_carrier": {"charge_before": 0, "captures": "hole", "zero_phonon_line_eV": 3.91, "relaxation_energy_eV": 1.01, "mean_phonon_energy_meV": 76, "huang_rhys_factor": 13.4, "classical_barrier_to_nonradiative_capture_eV": 2.07, "emission_peak_if_radiative_eV": 2.89, "emission_width_at_300_K_eV": 0.69}}, "ground_state": {"method": "r²SCAN", "program": "our DFT code", "energy_above_hull_meV_per_atom": 0, "magnetic_order": "none"}, "notes_on_the_results": {"notes": ["Aligned by the mean electrostatic potential, HSE06's valence-band top lies 0.71 eV below r²SCAN's, and its conduction-band bottom 0.38 eV above r²SCAN's, whose gap is 4.15 eV with the supercell's settings. Unless it is said below, a deep level stays put while those edges move, so its depth changes by that edge's shift.", "At a charge of +1, it has 1 O at 1.03 Å. At a charge of 0, with one unpaired electron and 82% of the atoms' spin on one Mo, it has 1 O at 1.00 Å. At a charge of −1, it has 1 Mo at 1.72 Å.", "At a charge of 0 the defect can capture a hole from the valence-band top, which frees 3.91 eV. The atoms then move, by 2.7 amu^½ Å in mass-weighted distance, and give 1.01 eV to phonons, so the emission peaks at 2.89 eV. Of that relaxation, 0.32 eV is the correction for the cell's size, mostly for the ions' polarisation beyond it. The motion and its forces are only those within the cell. By the forces that set off that motion, the phonons' mean energy is 76 meV, and so the Huang–Rhys factor is 13. That makes the band 0.65 eV wide at half its height in the cold, and 0.69 eV at 300 K. The two states' parabolas cross 2.1 eV up, which is the classical barrier to capture without light. Any error in HSE06's gap passes into these energies. Stiff modes rule the phonons' mean energy, so the Huang–Rhys factor is a lower bound. The hole is taken from its band's edge, though by this method it first traps itself in this crystal, by 0.53 eV, which would lower the zero-phonon line by as much. In our tests in GaN, this method's emission peaks were 0.15 to 0.9 eV too low.", "H₂ is taken as no richer than at 1000 K and 1 bar, and all else is at 0 K. Steam and hydrogen's other gaseous compounds are counted only as solids at 0 K, so in a crystal that hydrogen reduces easily the true formation energy is higher. With the Fermi level less than 1.92 eV above the valence-band top its energy is below zero, so it would form until it had pushed the Fermi level back.", "By this method, the last electron at a charge of −1 is bound hardly more deeply, if at all, than one that traps itself in the perfect crystal, which gains 0.76 eV with its self-interaction avoided. So it may belong or pass to the host, and that charge may not be stable. Only its likeliest places were calculated, so a lower one may have been missed. Only the nearest neighbours are listed, so longer bonds may be left out. In such a compound of Mo, HSE06's gap may be too wide as well as too narrow, and the levels' depths err with it. The edges' error also passes into the formation energies of charged states, and of those with a shallow or localised carrier.", "The remaining notes are on the crystal's structure and ground state.", "Learned potentials relaxed some other structures of this formula and put them higher, and DFT didn't calculate them, so one may still be lower."]}, "run_times": {"this_property": ["Our DFT code, r²SCAN single point (12 atoms, 75 k-points): 3 s on 4 vCPUs (AMD EPYC).", "Our DFT code, HSE06 single point with band energies (12 atoms, 32 k-points, bands at 1 k-point): 15 s on 16 vCPUs (AMD EPYC).", "Our DFT code, r²SCAN single point with band energies (12 atoms, 128 k-points, bands at 4 k-points): 11 s on 4 vCPUs (AMD EPYC).", "Our DFT code, r²SCAN DFPT Γ-point phonons, permittivity and Born charges with their ground state (12 atoms, 75 k-points, 75-point k-mesh for the density and further k-points of its own for the field's response): 11 s on 16 vCPUs (AMD EPYC).", "pydefect, finite-size charge corrections, 12 runs: 2 to 3 s each on 4 vCPUs (Intel Xeon), summing to 25 s.", "Its runs, timed or not, include those on the perfect crystal, and any on an element, but not those behind its hull of competing phases."]}}